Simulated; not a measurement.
{"step": "SiCl* + H* → HCl* + Si*", "face": "Rh(111)", "about": "Part of a network of reactions for the thermal atomic layer deposition of Rh on itself. The slab was cut from the crystal at rev-vdW-DF2's lattice (a = 3.811 Å), and is 6.6 Å thick, with its lowest 50% of atoms held. In rev-vdW-DF2's tests of this slab with Cl, CO and an adatom, a finer k-mesh than the energies' moved an energy of adsorption by up to 0.01 eV (0.6%), a wider cell (where the site was the same) by 0.04 eV (2.1%), and more held layers by 0.06 eV (3.0%), where the percentages are of those energies' mean size. The clean slab has no moment in rev-vdW-DF2, but r²SCAN+rVV10 has a magnetic state that is 3 meV an atom lower, which isn't used.", "method": "Plane-wave PAW DFT in our DFT code. rev-vdW-DF2 made the structures and vibrations, from starts that learned potentials proposed, and r²SCAN+rVV10, optB88-vdW and RPBE are single points on those structures. optB88-vdW is close kin to rev-vdW-DF2, so their agreement shows little, and RPBE has no dispersion, so it binds large fragments too weakly. A star marks what is adsorbed. Each fragment is alone in its cell on a clean face, where a film that grows is crowded and rough. Energies are electronic, with no zero-point energy unless they say so. The slab is Rh64, with its lowest 32 atoms held, in a cell of 1.01 nm² by 22.5 Å, with a dipole correction. Its k-mesh is 2×2 shifted for structures and 3×3 shifted for energies, which are extrapolated from a Gaussian smearing of 0.2 eV. Each energy had a search for lower electronic states. rev-vdW-DF2's also tested for a magnet, and the other methods have spin only where it found one. Wavenumbers are with the slab held still, so by the reduced mass the stretch of a bond to one of its atoms is too low, by up to about half where that atom is much the lighter. Reactants and products are each at their lowest found, and apart, from runs that aren't among those timed here. Atoms count as bonded within 1.22 times the sum of their covalent radii plus 0.1 Å, and hollows of different stacking aren't told apart.", "search": "The learned potential PET-MAD began 36 scans and 80 guesses with the bonds half made, and refined the lowest. Another learned potential climbed from 32 copies of the lowest tops. DFT tried 4 of the lowest paths, and a lower one may exist. Moves between sites and conformers are taken to be faster than the step. One calculator jumped between all these structures, which is the likely cause of any warning on its trajectory's energy.", "known_errors": ["Against 15 barriers of small molecules on Ru, Rh, Ir and NiAl, derived from measurements (three are those of functionals that match molecular beams, one of them RPBE), the mean absolute error was 0.41 eV (46% of the mean size) in rev-vdW-DF2, 0.50 (55%) in r²SCAN+rVV10, 0.35 (39%) in optB88-vdW and 0.16 (18%) in RPBE. On average rev-vdW-DF2 put the 7 from the gas 0.56 eV (77%) too low, the 5 splittings on the surface 0.29 eV (31%) too low and the 3 recombinations 0.28 eV (22%) too high. In rev-vdW-DF2, 29 differences between them of over 0.2 eV (0.87 on average) were 58% off, and 86% had the right sign. So rev-vdW-DF2 missed our pass mark (0.2 eV and 25%, with differences under 50% off and 85% right in sign). RPBE met it. Trends between faces are barely tested. No measured case had a halogen, a precursor or a large ligand, or was on Mo or a silicide.", "A random 162 steps were searched again on PET-MAD alone, about three times as hard and from another seed. In rev-vdW-DF2 its top was over 0.1 eV lower (about 14% of a typical barrier) in 24, and that much higher in 11. Only 10 of the lower ones were converged saddles that lead to the products, and those were at most 0.5 eV lower.", "As a test of the program alone, VASP made r²SCAN+rVV10 single points on the same structures for 1099 steps of smaller fragments without spin. Its barriers differed from our DFT code's by a mean 0.004 eV (0.6% of their mean size), and by at most 0.03."], "outcome": "On the lowest proposed path DFT couldn't converge this step's saddle, so the barrier is only an estimate, which may be too high or too low. The top is no stationary point: DFT relaxed it with its reacting coordinates held where PET-MAD's path was highest, and with springs on any other bond within the adsorbate that was about to part. ", "reaction_energy_eV": {"rev-vdW-DF2": 1.57, "r²SCAN+rVV10": 1.72, "optB88-vdW": 1.54, "RPBE": 1.77, "range": "0.23 eV, 14% of their mean size (0.18 eV without RPBE)", "signs": "agree"}, "in_rev-vdW-DF2": {"apart": {"SiCl*": "Si to 3 Rh", "H*": "H to 3 Rh", "HCl*": "Cl to 1 Rh", "Si*": "Si to 3 Rh"}, "at_the_top": {"bonds_to_the_slab_Å": {"Si1–Rh(s)": [2.31, 2.31, 2.31]}, "own_bonds_Å": {"Cl2–H3": 1.35}, "bader_charge_e": 0.73, "bader_charges_e": {"Si1": 0.83, "Cl2": -0.34, "H3": 0.23}, "work_function_eV": {"clean": 5.43, "with_it": 5.6}, "d_band_centre_of_the_bonded_atoms_when_clean_eV": -1.77, "largest_move_of_a_slab_atom_Å": 0.11, "wavenumbers_cm-1": "18 22 53 207 210 234 283 331 2035"}}, "notes": ["In RPBE the top lies below the reactants or the products, so the barrier is only the rise to the higher of those."], "run_times": ["a search for a fragment's poses with the learned potential PET-MAD (66 atoms): 94 s on 16 vCPUs (AMD EPYC).", "a search for a step's saddles with the learned potential PET-MAD (67 atoms): 2,439 s on 16 vCPUs (Intel Xeon).", "rev-vdW-DF2 search for a saddle and its ends in our DFT code, with the learned potential PET-MAD choosing the steps, 2 runs (67 atoms): 206 to 2,618 s each on 16 vCPUs (AMD EPYC).", "rev-vdW-DF2 relaxation of a slab in our DFT code (64 atoms): 27 s on 16 vCPUs (AMD EPYC).", "rev-vdW-DF2 single point on a slab in our DFT code, with a search for lower electronic states, 3 runs (64 to 67 atoms): 21 to 254 s each on 16 vCPUs (AMD EPYC).", "r²SCAN+rVV10 single point on a slab in our DFT code, with a search for lower electronic states, 2 runs (64 to 67 atoms): 103 to 210 s each on 16 vCPUs (AMD EPYC).", "optB88-vdW single point on a slab in our DFT code, with a search for lower electronic states, 2 runs (64 to 67 atoms): 39 to 43 s each on 16 vCPUs (AMD EPYC).", "RPBE single point on a slab in our DFT code, with a search for lower electronic states, 2 runs (64 to 67 atoms): 26 to 31 s each on 16 vCPUs (AMD EPYC).", "searches for saddles and their ends with a learned potential, and not DFT (67 atoms): 26 s on one shared H100.", "rev-vdW-DF2 force constants of an adsorbate by finite differences in our DFT code (67 atoms): 201 s on 16 vCPUs (AMD EPYC)."]}